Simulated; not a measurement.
{"formula": "MgMnIn4Se8", "space_group": "R3m", "property": "magnetic moments under pressure", "method": {"name": "r²SCAN+rVV10, from cells of slightly less and more volume with the shape and atoms relaxed, at 0 K", "program": "dft", "known_error": "In our tests of r²SCAN on three strongly magnetic metals, the net moment's fall with pressure was within 12% of the measured one in two of them, but three times too small in YFe₂, and in 29 crystals whose d ln m/d ln V was 1 or more, another meta-GGA found no magnetic order in half, and typically differed by a factor of two in the rest."}, "notes": ["The remaining notes are on the crystal's structure and ground state.", "r²SCAN+rVV10 can give a metal moments that are too large, or that the real one lacks, and can choose the wrong order."], "caution": "The crystal's structure or ground state is in some doubt; see the notes after the results.", "values": {"log_moment_slope_with_log_volume": 0.08, "hydrostatic_bulk_modulus_GPa": 62.1}, "structure": {"cell": {"a": 7.992, "c": 19.365}, "sites": [["Mg", "3a", 0, 0, 0], ["Mn", "3a", 0, 0, 0.3754], ["In", "3a", 0, 0, 0.7613], ["In", "9b", 0.1622, 0.8378, 0.2149], ["Se", "3a", 0, 0, 0.1343], ["Se", "3a", 0, 0, 0.6241], ["Se", "9b", 0.1516, 0.8484, 0.4642], ["Se", "9b", 0.1771, 0.8229, 0.9624]], "relaxed_in": "r²SCAN+rVV10", "starting_structure": "a calculated one from the Alexandria database"}, "ground_state": {"method": "r²SCAN+rVV10", "program": "dft", "energy_above_hull_meV_per_atom": 15, "magnetic_order": "antiferromagnetic"}, "notes_on_the_results": {"notes": ["With 2% less and more volume (steps of 0.02 in ln V), and the shape and atoms relaxed, in the same magnetic order, the pressure changes by +1.30 and −1.19 GPa, which is a bulk modulus of 62.1 GPa. Each 1% of volume changes a by 0.31% and c by 0.38%.", "The integral of the spin density's size, which is 0.35 μB per atom, changes by −0.16% when squeezed and by +0.16% when stretched, so d ln m/d ln V is 0.08.", "The remaining notes are on the crystal's structure and ground state.", "The ground state's bands, in r²SCAN+rVV10, touch or overlap only slightly, and that functional can close a real gap."]}, "run_times": {"this_property": ["r²SCAN+rVV10 relaxation in a fixed cell, 7 runs (28 atoms, 140 k-points, spin-polarised): from 2.4 min (1 step) to 4.9 min (4 steps) on 16 vCPUs (AMD EPYC), summing to 26 min."]}}